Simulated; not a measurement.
{"formula": "Zr2MnPt", "space_group": "P4/mmm", "property": "plasma frequency and Fermi velocity", "method": {"name": "r²SCAN", "program": "The DFT code and BoltzTraP2 26.3.1", "known_error": "In our tests on 28 metals, its plasma frequencies missed the measured ones by 13% in the median and were mostly too high, most of all in the magnets Fe and FeSn, at 1.7 and 2.6 times the measured."}, "notes": ["BoltzTraP2 interpolated the bands from 144 irreducible k-points. The sums over the Fermi surface are at 300 K, without spin–orbit coupling. The plasma frequency is Drude's, unscreened. All electrons are taken to have one mean free path λ, which isn't calculated. Correlations that make electrons heavier are left out.", "These are the figures of the magnetic order that is given, and can change much with that order.", "The remaining notes are on the crystal's structure and ground state.", "r²SCAN can give a metal moments that are too large, or that the real one lacks, and can choose the wrong order."], "caution": "The crystal's structure or ground state is in some doubt; see the notes after the results.", "values": {"plasma_frequency_eV": 4.02, "rms_fermi_velocity_1e5_m_per_s": 3.87, "resistivity_times_mean_free_path_1e-16_ohm_m2": 12.9, "lowest_plasma_frequency_eV": 1.89, "highest_plasma_frequency_eV": 4.74, "resistivity_times_mean_free_path_along_best_axis_1e-16_ohm_m2": 9.45, "resistivity_times_mean_free_path_along_worst_axis_1e-16_ohm_m2": 46.5}, "structure": {"cell": {"a": 3.278, "c": 6.921}, "sites": [["Zr", "2g", 0, 0, 0.2515], ["Mn", "1c", 0.5, 0.5, 0], ["Pt", "1d", 0.5, 0.5, 0.5]], "relaxed_in": "r²SCAN", "starting_structure": "a calculated one from the Alexandria database"}, "ground_state": {"method": "r²SCAN", "program": "dft", "energy_above_hull_meV_per_atom": 116, "magnetic_order": "antiferromagnetic"}, "notes_on_the_results": {"notes": ["The plasma frequency is 4.74 eV in the ab plane and 1.89 along c, with a root mean square of 4.02. On their own k-mesh, these sums have 0.77 states per eV and atom at the Fermi level.", "The resistivity times λ is 9.45 × 10⁻¹⁶ Ω m² in the ab plane and 46.5 along c, with a harmonic mean of 12.9.", "The remaining notes are on the crystal's structure and ground state.", "Against the structure on which the magnetic orders were first compared, the lowest one's relaxation strains the crystal by up to 2.4%."]}, "run_times": {"this_property": ["r²SCAN single point with band energies, 3 runs (8 atoms, 576 k-points, spin-polarised): from 10 s (bands at 63 k-points) to 15 s (bands at 320 k-points) on 16 vCPUs, summing to 40 s.", "BoltzTraP2, band interpolation and Boltzmann transport, 2 runs (8 atoms, 14 bands): 4 s (63 irreducible k-points) and 5 s (144 irreducible k-points) on 4 vCPUs (AMD EPYC).", "Together these used 11 vCPU-minutes."]}}